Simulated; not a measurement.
{"formula": "Sc(NO3)3", "space_group": "P2_1/c", "property": "band gap", "method": {"name": "HSE06, without phonons or spin–orbit coupling, but for the values that name the coupling", "program": "dft", "known_error": "In our tests on crystals other than halides to which it gave 4 to 6 eV, HSE06 missed 14 measured band gaps by 0.4 eV on average, nearly always too narrow, and 28 edges of absorption by as much, either way."}, "notes": ["The nitrate ion also absorbs light near 4.1 eV, by an excitation within the ion, which a band gap leaves out (in water at 303 nm: Holliman et al., 2017, Sci. Rep. 7, 11105).", "HSE06's band edges were sought on its k-mesh, at points where the ground state's bands lie at or near their edges, and where its own levels pointed to a narrower gap. So a place that symmetry doesn't fix is usually taken from those bands, and is only rough.", "Coordinates of k are in the reciprocal axes of the conventional cell."], "values": {"band_gap_eV": 5.14, "gap_type": "indirect, but nearly direct", "valence_top_at": "near k = (0.46, 0.03, 0.21)", "conduction_bottom_at": "zone-boundary point k = (0.5, 0, 0)", "least_direct_gap_eV": 5.15, "least_direct_gap_at": "zone-boundary point k = (0.5, 0, 0)", "band_gap_with_spin_orbit_eV": 5.14}, "structure": {"cell": {"a": 10.813, "b": 5.811, "c": 9.256, "beta": 96.69}, "sites": [["Sc", "4e", 0.2305, 0.1823, 0.2285], ["N", "4e", 0.0126, 0.1127, 0.6737], ["N", "4e", 0.2818, 0.7385, 0.2188], ["N", "4e", 0.3913, 0.2153, 1.0116], ["O", "4e", 0.0562, 0.252, 0.0861], ["O", "4e", 0.0828, 0.0674, 0.7886], ["O", "4e", 0.093, 0.5328, 0.8531], ["O", "4e", 0.2112, 0.6646, 0.6188], ["O", "4e", 0.2743, 0.2385, 0.9643], ["O", "4e", 0.3092, 0.5324, 0.2124], ["O", "4e", 0.3249, 0.6395, 0.8238], ["O", "4e", 0.412, 0.1577, 0.1434], ["O", "4e", 0.4714, 0.2528, 0.4339]], "relaxed_in": "r²SCAN+rVV10", "starting_structure": "a guess, made by putting other elements into another crystal's structure, and relaxing or resizing it with learned potentials"}, "ground_state": {"method": "r²SCAN+rVV10", "program": "dft", "energy_above_hull_meV_per_atom": 0, "band_gap_eV": 3.7, "magnetic_order": "none"}, "notes_on_the_results": {"notes": ["At their nearest, the two edges' k-points lie 0.15 Å⁻¹ apart.", "Spin–orbit coupling doesn't change the gap in r²SCAN on this structure, and so is taken not to change HSE06's."]}, "run_times": {"this_property": ["HSE06 single point with band energies (52 atoms, 12 k-points, bands at 7 k-points): 47 s on 16 vCPUs (AMD EPYC).", "r²SCAN single point, 2 runs (52 atoms): 8 s (18 k-points) and 17 s (72 k-points) on 16 vCPUs (AMD EPYC).", "r²SCAN single point with band energies, 3 runs (52 atoms, 18 k-points): from 13 s (bands at 15 k-points) to 34 s (bands at 68 k-points) on 16 vCPUs (AMD EPYC), summing to 66 s.", "r²SCAN+SOC single point with band energies (52 atoms, 18 k-points, with a search for the band edges over many further k-points): 43 s on 16 vCPUs (AMD EPYC).", "Together these used 48 vCPU-minutes.", "Of these, the runs added for a study of the band edges with spin–orbit coupling (methods run: r²SCAN, r²SCAN+SOC) used 36 vCPU-minutes.", "A calculation may also rest on runs that weren't added for it."]}}